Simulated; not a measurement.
{"formula": "Ag15ZnIn4", "space_group": "P4/mmm", "property": "Bader charges", "method": {"name": "r²SCAN, with Bader's analysis of the density", "program": "our DFT code", "known_error": "In our tests on over 100 crystals, our DFT code's and VASP's mean charges of an element differed by 0.01 e in the median, and by about 0.3 e at most, in perchlorates, where our DFT code's match a calculation with all the electrons."}, "notes": ["Sites are numbered by element in the order of the structure's list, and are given only where an element's atoms differ by 0.05 e or more.", "A Bader charge is not an oxidation state: in a salt it's usually smaller, and in an alloy it also counts how the atoms share the space.", "Our own script averages the atoms' charges, and gives any maximum of the density on a bond between two like atoms of a non-metal or metalloid to those atoms.", "Electrons between the atoms, as in an electride, count as an atom's unless the density has a maximum there."], "values": {"mean_charges_e": {"Ag": -0.14, "Zn": 0.32, "In": 0.44}, "charges_of_unlike_sites_e": {"Ag1": -0.09, "Ag2": -0.14, "Ag3": -0.15, "Ag4": -0.15, "Ag5": -0.13, "Ag6": -0.14}, "mean_basin_volumes_Å3": {"Ag": 18.2, "Zn": 14.0, "In": 18.4}}, "structure": {"cell": {"a": 4.167, "c": 20.718}, "sites": [["Ag", "1a", 0, 0, 0], ["Ag", "2e", 0, 0.5, 0.5], ["Ag", "2g", 0, 0, 0.1942], ["Ag", "2g", 0, 0, 0.3981], ["Ag", "4i", 0, 0.5, 0.0926], ["Ag", "4i", 0, 0.5, 0.296], ["Zn", "1c", 0.5, 0.5, 0], ["In", "2h", 0.5, 0.5, 0.1942], ["In", "2h", 0.5, 0.5, 0.3978]], "relaxed_in": "r²SCAN", "starting_structure": "a calculated one from the Alexandria database"}, "ground_state": {"method": "r²SCAN", "program": "our DFT code", "energy_above_hull_meV_per_atom": 15, "magnetic_order": "none"}, "run_times": {"this_property": ["Our DFT code, r²SCAN single point with Bader charges (20 atoms, 576 k-points): 17 s on 16 vCPUs (AMD EPYC)."]}}